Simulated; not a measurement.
{"material": "Al(111) on C-ended WC(0001) (tungsten carbide structure)", "family": "metal films on ceramics with which they would react", "design": {"metal": "Al(111)", "substrate": "WC(0001):C"}, "interface": "Al(111) on C-ended WC(0001) (tungsten carbide structure)", "metal_structure": "fcc", "model": "A clean film on a clean face, at 0 K. It is strained to a common cell with at least six of its atoms to a layer, and never to a smaller one or a multiple of that, even where the two lattices match, so it usually meets the face at many different sites. The work of adhesion is the work to part them, or twice the metal's surface energy if that is less. The contact angle follows from it by the Young–Dupré equation.", "method": "r²SCAN+rVV10 with PAW at 450 eV, in the DFT code. The learned potential PET-MAD searched for the face's reconstruction and the film's placing, and DFT relaxed the lowest that it found, with the ceramic's lower half held and the film's outer layers rigid. There is no dipole correction. Each material's crystal and surface energy, and an insulator's band edges, were calculated once beforehand, and aren't among this design's timed runs.", "check_against_measurements": {"summary": "This method failed its check. On 45 pairs that would react, changes in the work of adhesion were 1.3 J/m² from those of liquid drops, mostly read at second hand, where 0.45 was allowed and predicting none gives 0.94. Under half of the large changes had the right sign. The drops' works were divided by 0.78, for temperature. A real drop lies on the products of its reaction, while this film lies on the unreacted crystal. The angle was not scored, and the height and any barrier are unchecked.", "properties": {}}, "work_of_adhesion_J_per_m2": 2.06, "work_to_part_J_per_m2": 5.55, "work_to_part_before_sides_relax_J_per_m2": 7.33, "work_to_part_by_PET_MAD_J_per_m2": 5.62, "given_back_as_sides_relax_J_per_m2": {"film": 0.39, "ceramic": 1.39}, "contact_angle_degrees": 0, "metal_surface_energy_J_per_m2": 1.03, "ceramic_surface_energy_mean_of_both_faces_J_per_m2": 5.39, "first_layer_above_highest_ceramic_atom_angstrom": 1.32, "first_layer_to_nearest_ceramic_atom": {"Al–W": {"least_angstrom": 2.68, "mean_angstrom": 2.9, "film_atoms": 13, "film_atoms_near_the_least": 10, "near_means_within_angstrom": 0.35}, "Al–C": {"least_angstrom": 1.89, "mean_angstrom": 1.94, "film_atoms": 13, "film_atoms_near_the_least": 13, "near_means_within_angstrom": 0.35}}, "in_the_top_angstrom_of_a_cell_of_the_bare_face": "1 C", "area_angstrom2": 87.8, "film_principal_strains": [-0.01, -0.01], "angle_as_laid_between_film_shortest_in_plane_bond_and_face_shortest_repeat_degrees": 16.1, "k_mesh": [3, 3, 1], "structure_relaxed_by_PET_MAD": {"cell_angstrom": [[-8.72, -5.035, 0.0], [0.0, -10.069, 0.0], [0.0, 0.0, 26.417]], "elements": ["W", "W", "W", "W", "W", "W", "W", "W", "W", "W", "W", "W", "C", "C", "C", "C", "C", "C", "C", "C", "C", "C", "C", "C", "W", "W", "W", "W", "W", "W", "W", "W", "W", "W", "W", "W", "C", "C", "C", "C", "C", "C", "C", "C", "C", "C", "C", "C", "W", "W", "W", "W", "W", "W", "W", "W", "W", "W", "W", "W", "C", "C", "C", "C", "C", "C", "C", "C", "C", "C", "C", "C", "Al", "Al", "Al", "Al", "Al", "Al", "Al", "Al", "Al", "Al", "Al", "Al", "Al", "Al", "Al", "Al", "Al", "Al", "Al", "Al", "Al", "Al", "Al", "Al", "Al", "Al", "Al", "Al", "Al", "Al", "Al", "Al", "Al", "Al", "Al", "Al", "Al", "Al", "Al", "Al", "Al", "Al", "Al", "Al", "Al", "Al", "Al", "Al", "Al", "Al", "Al", "Al"], "positions_angstrom": [[-7.267, -12.587, 5.5], [-5.814, -10.07, 5.5], [-7.267, -7.552, 5.5], [-2.907, -10.07, 5.5], [-4.36, -7.552, 5.5], [-5.814, -5.035, 5.5], [-1.454, -7.552, 5.5], [-2.907, -5.035, 5.5], [-4.36, -2.518, 5.5], [-0.0, -5.035, 5.5], [-1.454, -2.518, 5.5], [-0.0, -0.0, 5.5], [-7.267, -10.908, 6.859], [-5.814, -8.391, 6.859], [-7.267, -5.874, 6.859], [-2.907, -8.391, 6.859], [-4.36, -5.874, 6.859], [-5.814, -3.357, 6.859], [-1.454, -5.874, 6.859], [-2.907, -3.357, 6.859], [-4.36, -10.908, 6.859], [-0.0, -3.357, 6.859], [-1.454, -0.839, 6.859], [-0.0, -8.391, 6.859], [-7.267, -12.586, 8.296], [-5.813, -10.069, 8.296], [-7.267, -7.552, 8.296], [-2.907, -10.069, 8.296], [-4.36, -7.552, 8.296], [-5.813, -5.034, 8.296], [-1.453, -7.552, 8.296], [-2.907, -5.034, 8.296], [-4.36, -2.517, 8.296], [0.0, -5.034, 8.296], [-1.453, -2.517, 8.296], [0.0, 0.0, 8.296], [-7.266, -10.894, 9.697], [-5.811, -8.393, 9.706], [-7.27, -5.879, 9.718], [-2.896, -8.395, 9.704], [-4.368, -5.879, 9.704], [-5.824, -3.362, 9.698], [-1.454, -5.862, 9.704], [-2.908, -3.355, 9.707], [-4.347, -10.915, 9.698], [-0.003, -3.347, 9.718], [-1.444, -0.839, 9.718], [0.002, -8.388, 9.706], [-7.268, -12.547, 11.144], [-5.778, -10.083, 11.143], [-7.26, -7.572, 11.181], [-2.886, -10.089, 11.161], [-4.332, -7.584, 11.17], [-5.842, -5.038, 11.161], [-1.436, -7.51, 11.171], [-2.95, -5.039, 11.171], [-4.389, -12.606, 11.145], [0.011, -5.004, 11.16], [-1.474, -2.507, 11.182], [0.019, -10.052, 11.182], [-7.215, -10.844, 12.505], [-5.769, -8.496, 12.467], [-7.248, -5.897, 12.558], [-2.832, -8.42, 12.466], [-4.423, -5.918, 12.466], [-5.889, -13.406, 12.505], [-1.462, -5.792, 12.465], [-3.021, -3.34, 12.468], [-4.332, -10.979, 12.504], [-0.032, -3.354, 12.557], [-1.438, -10.873, 12.555], [0.072, -8.294, 12.465], [-12.229, -13.195, 14.285], [-14.2, -15.072, 13.831], [-7.446, -12.311, 13.83], [-13.222, -17.91, 13.83], [-9.902, -14.145, 13.629], [-6.588, -14.67, 13.946], [-12.585, -10.484, 14.283], [-11.609, -15.982, 13.942], [-8.723, -16.774, 13.648], [-5.85, -6.994, 13.622], [-10.4, -19.118, 13.623], [-7.952, -9.596, 13.943], [-10.051, -11.532, 14.287], [-13.25, -12.087, 16.385], [-6.509, -9.022, 16.225], [-8.454, -10.994, 16.324], [-5.804, -11.738, 16.183], [-10.496, -12.978, 16.381], [-7.799, -13.702, 16.23], [-13.839, -19.437, 16.325], [-12.557, -14.845, 16.324], [-9.799, -15.607, 16.183], [-7.153, -16.407, 16.193], [-11.822, -17.516, 16.227], [-9.172, -8.227, 16.189], [-11.104, -10.142, 16.378], [-5.578, -5.924, 18.613], [-7.591, -7.86, 18.613], [-9.603, -9.796, 18.613], [-6.92, -10.571, 18.613], [-11.616, -11.733, 18.613], [-8.932, -12.507, 18.613], [-6.249, -13.282, 18.613], [-13.628, -13.669, 18.613], [-10.945, -14.444, 18.613], [-8.262, -15.218, 18.613], [-12.957, -16.38, 18.613], [-10.274, -17.155, 18.613], [-12.286, -19.091, 18.613], [-12.063, -13.282, 20.917], [-14.075, -15.218, 20.917], [-7.367, -12.12, 20.917], [-13.404, -17.929, 20.917], [-9.38, -14.056, 20.917], [-6.696, -14.831, 20.917], [-12.733, -10.571, 20.917], [-11.392, -15.993, 20.917], [-8.709, -16.767, 20.917], [-6.026, -7.473, 20.917], [-10.721, -18.704, 20.917], [-8.038, -9.409, 20.917], [-10.05, -11.346, 20.917]]}, "structure_relaxed_by_DFT": {"cell_angstrom": [[-8.72, -5.035, 0.0], [0.0, -10.069, 0.0], [0.0, 0.0, 26.417]], "elements": ["W", "W", "W", "W", "W", "W", "W", "W", "W", "W", "W", "W", "C", "C", "C", "C", "C", "C", "C", "C", "C", "C", "C", "C", "W", "W", "W", "W", "W", "W", "W", "W", "W", "W", "W", "W", "C", "C", "C", "C", "C", "C", "C", "C", "C", "C", "C", "C", "W", "W", "W", "W", "W", "W", "W", "W", "W", "W", "W", "W", "C", "C", "C", "C", "C", "C", "C", "C", "C", "C", "C", "C", "Al", "Al", "Al", "Al", "Al", "Al", "Al", "Al", "Al", "Al", "Al", "Al", "Al", "Al", "Al", "Al", "Al", "Al", "Al", "Al", "Al", "Al", "Al", "Al", "Al", "Al", "Al", "Al", "Al", "Al", "Al", "Al", "Al", "Al", "Al", "Al", "Al", "Al", "Al", "Al", "Al", "Al", "Al", "Al", "Al", "Al", "Al", "Al", "Al", "Al", "Al", "Al"], "positions_angstrom": [[-7.267, -12.587, 5.5], [-5.814, -10.07, 5.5], [-7.267, -7.552, 5.5], [-2.907, -10.07, 5.5], [-4.36, -7.552, 5.5], [-5.814, -5.035, 5.5], [-1.454, -7.552, 5.5], [-2.907, -5.035, 5.5], [-4.36, -2.518, 5.5], [-0.0, -5.035, 5.5], [-1.454, -2.518, 5.5], [-0.0, -0.0, 5.5], [-7.267, -10.908, 6.859], [-5.814, -8.391, 6.859], [-7.267, -5.874, 6.859], [-2.907, -8.391, 6.859], [-4.36, -5.874, 6.859], [-5.814, -3.357, 6.859], [-1.454, -5.874, 6.859], [-2.907, -3.357, 6.859], [-4.36, -10.908, 6.859], [-0.0, -3.357, 6.859], [-1.454, -0.839, 6.859], [-0.0, -8.391, 6.859], [-7.267, -12.586, 8.296], [-5.813, -10.069, 8.296], [-7.267, -7.552, 8.296], [-2.907, -10.069, 8.296], [-4.36, -7.552, 8.296], [-5.813, -5.034, 8.296], [-1.453, -7.552, 8.296], [-2.907, -5.034, 8.296], [-4.36, -2.517, 8.296], [0.0, -5.034, 8.296], [-1.453, -2.517, 8.296], [0.0, 0.0, 8.296], [-7.268, -10.895, 9.68], [-5.812, -8.392, 9.688], [-7.271, -5.882, 9.695], [-2.894, -8.393, 9.685], [-4.368, -5.883, 9.685], [-5.823, -3.364, 9.68], [-1.457, -5.861, 9.685], [-2.908, -3.357, 9.688], [-4.348, -10.912, 9.68], [-0.006, -3.348, 9.695], [-1.443, -0.838, 9.695], [0.001, -8.389, 9.688], [-7.27, -12.555, 11.116], [-5.784, -10.08, 11.116], [-7.264, -7.577, 11.14], [-2.888, -10.083, 11.128], [-4.334, -7.587, 11.142], [-5.835, -5.043, 11.128], [-1.435, -7.511, 11.142], [-2.95, -5.039, 11.142], [-4.384, -12.605, 11.116], [0.003, -5.011, 11.128], [-1.476, -2.506, 11.14], [0.022, -10.054, 11.14], [-7.225, -10.848, 12.461], [-5.782, -8.5, 12.455], [-7.257, -5.912, 12.497], [-2.828, -8.409, 12.405], [-4.414, -5.932, 12.406], [-5.885, -13.418, 12.462], [-1.476, -5.797, 12.405], [-3.018, -3.33, 12.456], [-4.329, -10.974, 12.462], [-0.038, -3.344, 12.497], [-1.424, -10.88, 12.497], [0.08, -8.307, 12.456], [-12.275, -13.202, 14.155], [-14.19, -15.115, 13.778], [-7.418, -12.284, 13.777], [-13.262, -17.902, 13.778], [-9.933, -14.167, 13.557], [-6.665, -14.663, 13.842], [-12.562, -10.448, 14.152], [-11.581, -16.058, 13.842], [-8.72, -16.78, 13.601], [-5.848, -6.967, 13.557], [-10.373, -19.139, 13.556], [-7.908, -9.547, 13.84], [-10.03, -11.58, 14.154], [-13.236, -12.086, 16.282], [-6.507, -9.024, 16.164], [-8.475, -10.991, 16.222], [-5.808, -11.74, 16.115], [-10.515, -12.967, 16.282], [-7.81, -13.704, 16.165], [-13.842, -19.459, 16.222], [-12.546, -14.84, 16.223], [-9.812, -15.605, 16.121], [-7.152, -16.409, 16.122], [-11.826, -17.528, 16.164], [-9.178, -8.242, 16.122], [-11.113, -10.169, 16.28], [-5.584, -5.931, 18.492], [-7.596, -7.867, 18.492], [-9.608, -9.804, 18.492], [-6.925, -10.578, 18.492], [-11.621, -11.74, 18.492], [-8.938, -12.514, 18.492], [-6.254, -13.289, 18.492], [-13.633, -13.676, 18.492], [-10.95, -14.451, 18.492], [-8.267, -15.225, 18.492], [-12.962, -16.387, 18.492], [-10.279, -17.162, 18.492], [-12.292, -19.098, 18.492], [-12.068, -13.289, 20.795], [-14.08, -15.225, 20.795], [-7.372, -12.127, 20.795], [-13.409, -17.936, 20.795], [-9.385, -14.064, 20.795], [-6.702, -14.838, 20.795], [-12.739, -10.578, 20.795], [-11.397, -16.0, 20.795], [-8.714, -16.774, 20.795], [-6.031, -7.48, 20.795], [-10.726, -18.711, 20.795], [-8.043, -9.416, 20.795], [-10.056, -11.353, 20.795]]}, "work_of_adhesion_is_capped": "The calculated work to part is larger than the metal's own work of cohesion, so the work of adhesion is the latter. The work to part is the interface's, and a margin of under about 0.1 J/m² doesn't settle which would break first.", "notes_on_the_results": {"warnings": ["The ceramic's top, from which the height is taken, is at its highest C, and 0.22 Å above the bare face's. Of the atoms in its outer 1 Å, 12 of 12 C have risen by 0.13 to 0.22 Å.", "By PET-MAD's energies of known phases, these two would react, by 0.14 eV an atom. This is their contact before any new phase has grown."]}, "run_times": ["search of a film's placings with PET-MAD (124 atoms): 81 s on 16 vCPUs (Intel Xeon).", "r²SCAN+rVV10 relaxation of a slab, 6 runs (52 to 124 atoms): 71 to 855 s each on 16 vCPUs (AMD EPYC, Intel Xeon)."]}